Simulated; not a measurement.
{"step": "Al(CH3)3* → Al(CH3)2* + CH3*", "covered_by": "Cl*, 7 in the cell, or 7.5 a nm²", "face": "NiAl(110)", "about": "Part of a network of reactions for the thermal atomic layer deposition of NiAl on itself. The slab was cut from the crystal at rev-vdW-DF2's lattice (a = 2.881 Å), and is 6.2 Å thick, with its lowest 50% of atoms held and Al and Ni outermost. In rev-vdW-DF2 it had the lowest surface energy of 8 endings of 5 low-index faces that aren't polar, each in its smallest cell, at chemical potentials midway between those of the film's equilibria with its two neighbouring solids. In rev-vdW-DF2's tests of this slab with Cl, CO and an adatom, a finer k-mesh than the energies' moved an energy of adsorption by up to 0.02 eV (1.2%), a wider cell (where the site was the same) by 0.01 eV (1.1%), and more held layers by 0.04 eV (2.9%), where the percentages are of those energies' mean size.", "method": "Plane-wave PAW DFT in our DFT code. rev-vdW-DF2 made the structures and vibrations, from starts that learned potentials proposed, and r²SCAN+rVV10, optB88-vdW and RPBE are single points on those structures. optB88-vdW is close kin to rev-vdW-DF2, so their agreement shows little. RPBE has no dispersion, so it binds large fragments too weakly, to the slab and to each other. A star marks what is adsorbed. Energies are electronic, with no zero-point energy unless they say so. PET-MAD ran with D3 dispersion. The slab is Al32Ni32, with its lowest 32 atoms held, in a cell of 0.94 nm² by 25 Å, with a dipole correction. Its k-mesh is 2×2 shifted for structures and 3×3 for energies, which are extrapolated from a Gaussian smearing of 0.2 eV. Each energy had a search for lower electronic states. rev-vdW-DF2's also tested for a magnet, and the other methods have spin only where it found one. In a bond or a structure the slab's atoms are marked (s) and the layer's (l), and z is from the slab's highest atom under the layer alone. Atoms count as bonded within 1.22 times the sum of their covalent radii plus 0.1 Å, and hollows of different stacking aren't told apart. Wavenumbers are with the slab held still, so by the reduced mass the stretch of a bond to one of its atoms is too low, by up to about half where that atom is much the lighter. The layer is held still too, so the stretch of a heavy atom's bond to one of its light atoms can be several times too low. The layer's copies are spectators, and whatever the equation names is added to them. Every structure has that same count, which stay whole on the slab but are arranged anew, and its energy is taken against the layer alone, as its own search arranged it, which needn't be the lowest way. What is added can squeeze the spectators into the rest of a small cell, which can cost more than on a wide face at this coverage. Only a metal atom that is added, bare or in a complex, may bond to spectators, and not if one of its ligands is their like. Any other bond to one counts as another species, and so as another step. Whether such a layer would form, or last at a process's temperature, isn't tested here. Each reactant and product is at its lowest found, in a cell of its own with the whole layer. But Al(CH3)3* was sought by landing the free molecule, so a lower form may lie behind a barrier. A path may pass through such a form, and the values still count from the given one.", "the_layer_alone_in_rev-vdW-DF2": {"copies_by_their_bonds": {"Cl to 2 Al and 1 Ni": 7}}, "search": "The learned potential PET-MAD began 18 scans and 40 guesses with the bonds half made, tried tops in 64 further arrangements of the spectators, and refined the lowest. DFT tried 3 of its lowest paths, and a lower one may exist. Moves between sites, of the spectators too, are taken to be faster than the step.", "known_errors": ["Against 15 barriers of small molecules on Ru, Rh, Ir and NiAl, derived from measurements (three are those of functionals that match molecular beams, one of them RPBE), the mean absolute error was 0.41 eV (46% of the mean size) in rev-vdW-DF2, 0.50 (55%) in r²SCAN+rVV10, 0.35 (39%) in optB88-vdW and 0.16 (18%) in RPBE. On average rev-vdW-DF2 put the 7 from the gas 0.56 eV (77%) too low, the 5 splittings on the surface 0.29 eV (31%) too low and the 3 recombinations 0.28 eV (22%) too high. In rev-vdW-DF2, 29 differences between them of over 0.2 eV (0.87 on average) were 58% off, and 86% had the right sign. So rev-vdW-DF2 missed our pass mark (0.2 eV and 25%, with differences under 50% off and 85% right in sign). RPBE met it. Trends between faces are barely tested. No measured case had a halogen, a precursor or a large ligand, or was on Mo or a silicide.", "In all 26 whole reactions that were checked against tabulated enthalpies (of metal halides, carbonyls and RuO₄), all four methods put the way from the gaseous precursor to the film too far uphill, by a mean 1.6 to 1.9 eV a molecule (47% to 57% of the mean size). Their spread doesn't show this error, and how it's shared among the steps is unknown.", "That check is of clean faces. Among spectators only two values were checked, water's binding among O on Ru and CO's barrier to burning among O on Rh (with 0.44 of a layer, against the measured 0.5), and the mean absolute error was 0.18 eV (20% of the mean size) in rev-vdW-DF2, 0.33 (37%) in r²SCAN+rVV10, 0.18 (21%) in optB88-vdW and 0.27 (30%) in RPBE. These are too few for a pass.", "A lower arrangement may exist. A fragment that is no step's reactant has seldom had such a start.", "Of 161 random states and tops on covered faces, a search twice as long from another seed found one lower by over 0.1 eV for 29 (18%), by 1.12 eV at most, and only a higher one for 25. It found one for 1 of the 2 that had none.", "In 14 random cases with no spin in the narrower cells, VASP's r²SCAN+rVV10 gave the saddles' heights over their two ends within 0.008 eV of this program's on average (1.0% of their mean size), and 0.04 eV at worst."], "outcome": "The top is a saddle that was converged on DFT's forces, with a negative curvature along its mode. DFT relaxations from its two sides gave the structures before and after it. Those could stop at 0.05 eV/Å, so either may be a shelf and no true minimum.", "top_above_the_reactants_eV": {"covered": {"r²SCAN+rVV10": 0.48, "optB88-vdW": 0.76, "RPBE": 1.31}, "clean": {"rev-vdW-DF2": 0.13, "r²SCAN+rVV10": 0.06, "optB88-vdW": 0.21, "RPBE": 0.19}}, "top_above_the_free_molecule_eV": {"covered": {"r²SCAN+rVV10": -0.15, "RPBE": 1.62, "signs": "differ"}, "clean": {"rev-vdW-DF2": -0.78, "r²SCAN+rVV10": -1.02, "optB88-vdW": -0.73, "RPBE": 0.24}}, "top_above_the_products_eV": {"covered": {"r²SCAN+rVV10": 1.32, "optB88-vdW": 1.24, "RPBE": 1.17}, "clean": {"rev-vdW-DF2": 0.24, "r²SCAN+rVV10": 0.33, "optB88-vdW": 0.2, "RPBE": 0.27}}, "reaction_energy_eV": {"covered": {"rev-vdW-DF2": -0.61, "r²SCAN+rVV10": -0.84, "optB88-vdW": -0.48, "RPBE": 0.14, "range": "0.98 eV, 189% of their mean size (0.36 eV without RPBE)", "signs": "differ, but only by RPBE's"}, "clean": {"rev-vdW-DF2": -0.11, "r²SCAN+rVV10": -0.26, "optB88-vdW": 0.0, "RPBE": -0.08}}, "rise_of_the_top_from_the_clean_face_eV": {"r²SCAN+rVV10": 0.87, "optB88-vdW": 0.77, "RPBE": 1.38, "signs": "agree"}, "entrance": {"about": "A rough estimate of what it costs to get through the layer. PET-MAD pressed the molecule through the layer onto the slab and lifted it off in several ways, and DFT relaxed only the highest point of the lowest one or two, with the height of its centre held and springs that keep its bonds from stretching far, which can raise it. A point whose layer then moved by over 0.8 Å is passed over, so the easiest way in may be lower. It lay 2.1 Å from the slab. That is no saddle, it includes any rearranging of the layer, and the factor has no entropy.", "above_the_free_molecule_eV": {"rev-vdW-DF2": 0.15, "r²SCAN+rVV10": -0.05, "optB88-vdW": 0.13, "RPBE": 1.73, "range": "1.78 eV, 346% of their mean size (0.20 eV without RPBE)", "signs": "differ"}, "°C": [200, 300, 400], "log10_Boltzmann_factor": {"rev-vdW-DF2": [-1.6, -1.3, -1.1], "r²SCAN+rVV10": [0.0, 0.0, 0.0], "optB88-vdW": [-1.4, -1.1, -1.0], "RPBE": [-18.5, -15.2, -13.0], "range": [18.5, 15.2, 13.0], "range_without_RPBE": [1.6, 1.3, 1.1]}}, "rates": {"about": "By transition-state theory, at kT/h over the highest in free energy of the top and the two sides, with no tunnelling, diffusion or count of equivalent paths. Where two fragments meet, a constant is per site, and is to be multiplied by both coverages. The adsorbate's atoms vibrate harmonically on a rigid slab, with imaginary modes and those under 50 cm⁻¹ raised to that, which understates the entropy of what is loosely bound. They leave out the layer's own vibrations and the entropy of its arrangements.", "°C": [200, 300, 400], "forward": {"rev-vdW-DF2_zero_point_change_to_the_top_eV": 0.04, "rev-vdW-DF2_prefactor_over_the_top_at_300_°C_per_s": "2.8e+10", "log10_rate_constant_per_s": {"rev-vdW-DF2": [3.4, 4.6, 5.4], "r²SCAN+rVV10": [4.9, 5.8, 6.5], "optB88-vdW": [1.9, 3.4, 4.4], "RPBE": [-3.9, -1.5, 0.3], "range": [8.8, 7.3, 6.2], "range_without_RPBE": [3.0, 2.4, 2.1]}}, "backward": {"rev-vdW-DF2_zero_point_change_to_the_top_eV": 0.0, "rev-vdW-DF2_prefactor_over_the_top_at_300_°C_per_s": "2.9e+12", "log10_rate_constant_per_s": {"rev-vdW-DF2": [-0.7, 1.6, 3.2], "r²SCAN+rVV10": [-1.7, 0.8, 2.5], "optB88-vdW": [-0.8, 1.5, 3.2], "RPBE": [0.0, 2.2, 3.7], "range": [1.7, 1.4, 1.2], "range_without_RPBE": [1.0, 0.8, 0.7]}}, "from_the_gas": {"about": "Of an ideal gas that is trapped at every collision, and then either leaves or takes this step, on 15 sites a nm². It assumes a free way to where the path begins, which may be a ready hole in the layer, so the real chance may be orders of magnitude lower, as by the entrance's factor.", "collisions_per_site_and_s_at_10_Pa": [9500.0, 8600.0, 8000.0], "log10_chance_per_collision_if_the_way_in_is_free": {"rev-vdW-DF2": [-7.7, -7.4, -7.2], "r²SCAN+rVV10": [-5.6, -5.7, -5.7], "optB88-vdW": [-7.7, -7.4, -7.2], "RPBE": [-24.4, -21.2, -18.9], "range": [18.8, 15.5, 13.2], "range_without_RPBE": [2.1, 1.7, 1.5]}}}, "in_rev-vdW-DF2": {"apart": {"Al(CH3)3*": "no bond to the slab; Al to a spectator's Cl", "Al(CH3)2*": "Al to 2 Al and 1 Ni; C to 1 Al; Al to a spectator's Cl", "CH3*": "C to 1 Ni"}, "along_the_path": {"before": {"eV_against_the_top_on_the_structures_mesh": -0.15, "parting_Al1–C6_Å": 2.25, "bonded": "Al to 1 Al and 2 Ni; C to 1 Al; C to 1 Ni; Al to a spectator's Cl (×2)"}, "top": {"eV_against_the_top_on_the_structures_mesh": 0.0, "parting_Al1–C6_Å": 2.6, "bonded": "C to 1 Al; C to 1 Ni; Al to a spectator's Cl (×2)"}, "after": {"eV_against_the_top_on_the_structures_mesh": -0.9, "parting_Al1–C6_Å": 3.91, "bonded": "C to 1 Al and 1 Ni; Al to a spectator's Cl (×2)"}}, "at_the_top": {"bonds_to_the_slab_Å": {"C2–Al(s)": [2.48], "C6–Ni(s)": [2.06]}, "own_bonds_Å": {"Al1–C2": 2.04, "Al1–C10": 1.96}, "bader_charge_e": 0.44, "bader_charges_e": {"Al1": 2.29, "C2": -0.8, "C6": -0.41, "C10": -0.69}, "work_function_eV": {"the_layer_alone": 5.04, "with_it": 4.84}, "wavenumbers_cm-1": "63i 65 102 119 133 153 164 178 222 256 275 294 384 510 553 601 628 637 668 687 705 1168 1194 1231 1353 1383 1403 1407 1424 1438 2860 2906 2915 2933 2994 3000 3006 3010 3013", "to_the_nearest_spectators_Å": ["Al1–Cl(l) 2.27", "Al1–Cl(l) 2.50", "H7–Cl(l) 2.49"]}}, "notes": ["Al(CH3)3* is bound differently on the clean face (Al to 2 Al and 2 Ni; C to 1 Al), so the two faces' values are of unlike states.", "The two faces' tops are bound in unlike ways, so their difference includes a change of path.", "In RPBE the reactant lies above the free molecule at this structure, so barriers and rates from that state mean little there."], "run_times": ["a search for a fragment's layers with the learned potential PET-MAD (80 atoms): 1,263 s on 16 vCPUs (AMD EPYC).", "anneals by molecular dynamics, and relaxations with a learned potential, and not DFT (71 atoms): 109 s on one shared H100.", "relaxations with a learned potential, and not DFT (71 atoms): 2 s on one shared H100.", "rev-vdW-DF2 relaxation of a slab in our DFT code, 5 runs (71 atoms): 41 to 411 s each on 16 vCPUs (AMD EPYC, Intel Xeon).", "rev-vdW-DF2 single point on a slab in our DFT code, with a search for lower electronic states, 4 runs (71 to 84 atoms): 23 to 414 s each on 16 vCPUs (AMD EPYC, Intel Xeon).", "a search for a fragment's poses with the learned potential PET-MAD (77 atoms): 284 s on 16 vCPUs (AMD EPYC).", "a search for a step's saddles with the learned potential PET-MAD, 2 runs (77 to 84 atoms): 509 to 2,461 s each on 16 vCPUs (AMD EPYC, Intel Xeon).", "a search for a fragment's poses among spectators with the learned potential PET-MAD (84 atoms): 997 s on 16 vCPUs (Intel Xeon).", "rev-vdW-DF2 search for a saddle and its ends in our DFT code, with the learned potential PET-MAD choosing the steps (84 atoms): 2,343 s on 16 vCPUs (Intel Xeon).", "r²SCAN+rVV10 single point on a slab in our DFT code, with a search for lower electronic states, 2 runs (71 to 84 atoms): 155 to 231 s each on 16 vCPUs (AMD EPYC, Intel Xeon).", "optB88-vdW single point on a slab in our DFT code, with a search for lower electronic states, 2 runs (71 to 84 atoms): 79 to 153 s each on 16 vCPUs (Intel Xeon).", "RPBE single point on a slab in our DFT code, with a search for lower electronic states, 2 runs (71 to 84 atoms): 24 to 49 s each on 16 vCPUs (AMD EPYC, Intel Xeon).", "rev-vdW-DF2 force constants of an adsorbate by finite differences in our DFT code, 3 runs (84 atoms): 202 to 675 s each on 16 vCPUs (AMD EPYC, Intel Xeon)."]}